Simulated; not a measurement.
{"formula": "SrSc2F8", "space_group": "C2/m", "property": "point defect", "of": {"defect": "Zr on Sc's site"}, "method": {"name": "r²SCAN supercell at one k-point, searched from several starting structures in PBEsol, corrected for its size, and set against HSE06's band edges", "program": "VASP 6.6.1, with our DFT code for the band edges and the permittivity, and pydefect 0.10.1 for the correction"}, "notes": ["Charges from +1 to −1 were calculated, in a supercell of 66 atoms whose images lie 9.5 Å apart. There, at one mean-value k-point, away from Γ, VASP relaxed ten defect structures with PBEsol, and then, with r²SCAN, the best at each charge that the defect held. A relaxation stops, often at its first step in the second functional, once it is predicted to gain under 4 meV more in the first or 8 meV in the second, and that gain is counted. One that runs out of steps may have up to 50 meV left. The size correction (after Kumagai and Oba) uses a static permittivity of 10.9 to 13.7 by axis.", "Where Zr has a partly filled d or f shell, its levels are less sure, since r²SCAN misplaces such a shell.", "Each charge's spin was chosen at a k-point that splits degenerate levels, and in PBEsol unless another came close there, so a higher one may be the true one. Only the nearest neighbours are listed, so longer bonds may be left out. HSE06 often makes so wide a gap too narrow, by a few tenths of an eV or, in the widest, by over 2 eV, so levels may lie further from one edge or both than is given, and one just inside the true gap may be missed. The edges' error also passes into the formation energies of charged states, and of those with a shallow or localised carrier.", "The remaining notes are on the crystal's structure and ground state.", "The gap of a halide in r²SCAN is typically 25 to 35% too narrow, by our tests."], "caution": "Some of these results are doubtful; see the notes after them.", "structure": {"cell": {"a": 6.547, "b": 9.784, "c": 4.026, "beta": 100.07}, "sites": [["Sr", "2a", 0, 0, 0], ["Sc", "4h", 0, 0.3237, 0.5], ["F", "4g", 0, 0.2593, 0], ["F", "4i", 0.3928, 0, 0.2216], ["F", "8j", 0.1894, 0.1388, 0.5674]], "relaxed_in": "r²SCAN", "starting_structure": "a calculated one from the Alexandria database"}, "values": {"host_band_gap_eV": 8.1, "stable_charges": [1, 0], "further_charges_may_be_stable": true, "transition_levels": [{"charges": "+1/0", "above_valence_band_eV": 6.86, "below_conduction_band_eV": 1.25}], "formation_energy_with_fermi_level_at_valence_band_top_eV": {"+1": -6.41, "0": 0.45}, "formation_energy_with_fermi_level_in_mid_gap_eV": -2.36, "growth_for_these_energies": {"favours_the_defect": "most", "chemical_potentials_from_elements_at_0_K_eV": {"Zr": 0.0, "Sc": -1.66}, "in_equilibrium_with": ["the phases into which the crystal would decompose, in its place", "elemental Zr", "solid ScF₃ from the Materials Project", "solid Sr₂ScF₇ from the Materials Project", "solid Sr₅Zr₃F₂₂ from the Materials Project"]}, "unpaired_electrons": {"+1": 0, "0": 1}, "capture_of_a_carrier": {"charge_before": 0, "captures": "hole", "zero_phonon_line_eV": 6.86, "relaxation_energy_eV": 1.33, "mean_phonon_energy_meV": 60, "huang_rhys_factor": 22.2, "classical_barrier_to_nonradiative_capture_eV": 5.77, "emission_peak_if_radiative_eV": 5.53, "emission_width_at_300_K_eV": 0.73}}, "ground_state": {"method": "r²SCAN", "program": "our DFT code", "energy_above_hull_meV_per_atom": 13, "magnetic_order": "none"}, "notes_on_the_results": {"notes": ["Aligned by the mean electrostatic potential, HSE06's valence-band top lies 1.06 eV below r²SCAN's, and its conduction-band bottom 0.77 eV above r²SCAN's, whose gap is 6.28 eV with the supercell's settings. Unless it is said below, a deep level stays put while those edges move, so its depth changes by that edge's shift.", "At a charge of +1, it has 8 F at 2.09 to 2.15 Å, where Sc had 8 F at 2.11 to 2.18 Å. At a charge of 0, with one unpaired electron and 83% of the atoms' spin on one Zr, it has 8 F at 2.16 to 2.20 Å, where Sc had 8 F at 2.11 to 2.18 Å. At a charge of −1, it has 8 F at 2.13 to 2.18 Å, where Sc had 8 F at 2.11 to 2.18 Å.", "These energies put the crystal 13 meV per atom above its competing phases of other formulas, which is within the functional's error, so it is taken as level with them, which narrows the chemical potentials' range or fixes them.", "At a charge of 0 the defect can capture a hole from the valence-band top, which frees 6.86 eV. The atoms then move, by 1.7 amu^½ Å in mass-weighted distance, and give 1.33 eV to phonons, so the emission peaks at 5.53 eV. Of that relaxation, 0.66 eV is the correction for the cell's size, mostly for the ions' polarisation beyond it. The motion and its forces are only those within the cell. By the forces that set off that motion, the phonons' mean energy is 60 meV, and so the Huang–Rhys factor is 22. That makes the band 0.66 eV wide at half its height in the cold, and 0.73 eV at 300 K. The two states' parabolas cross 5.8 eV up, which is the classical barrier to capture without light. Any error in HSE06's gap passes into these energies. Stiff modes rule the phonons' mean energy, so the Huang–Rhys factor is a lower bound. This isn't the light of a transition within Zr's own d or f shells, which wasn't calculated. The hole is taken from its band's edge, though by this method it first traps itself in this crystal, by 1.87 eV, which would lower the zero-phonon line by as much. In our tests in GaN, this method's emission peaks were 0.15 to 0.9 eV too low.", "At a charge of −1, but for the move of the conduction-band bottom to HSE06's, electrons are bound hardly more deeply than in the perfect crystal, if at all, and may lie on the host. So that charge isn't counted. Whether a charge more negative than 0 is stable isn't known, since that turns on an energy that this method can't give.", "These numbers aren't settled, and are only for information. With the Fermi level at the valence-band top, the formation energy came out at 8.39 eV at a charge of −1. Counted from the valence-band top, the runs put the level (0/−1) at 7.94 eV.", "F₂ is taken as no richer than at 1000 K and 1 bar, and all else is at 0 K. With the Fermi level less than 6.41 eV above the valence-band top its energy is below zero, so it would form until it had pushed the Fermi level back."], "on_the_method": {"known_error": "Twenty donors' levels were 0.15 eV from measured ones on average, but the seven deeper than 0.1 eV were 0.4 off and the worst 1.4; formation energies were 0.5 eV off for Schottky and Frenkel pairs, nearly all in halides, and a like calculation of neutral oxygen vacancies was 0.8 eV off."}}, "run_times": {"this_property": ["Our DFT code, r²SCAN single point (11 atoms, 80 k-points): 13 s on 4 vCPUs (Intel Xeon).", "Our DFT code, HSE06 single point with band energies (11 atoms, 45 k-points, bands at 3 k-points): 24 s on 16 vCPUs (AMD EPYC).", "Our DFT code, r²SCAN single point with band energies (11 atoms, 175 k-points, bands at 4 k-points): 20 s on 4 vCPUs (Intel Xeon).", "Our DFT code, r²SCAN DFPT Γ-point phonons, permittivity and Born charges with their ground state (11 atoms, 80 k-points, further k-points of its own for the field's response): 18 s on 16 vCPUs (AMD EPYC).", "pydefect, finite-size charge corrections, 12 runs: 2 to 3 s each on 4 vCPUs (AMD EPYC), summing to 26 s.", "Its runs, timed or not, include those on the perfect crystal, and any on an element, but not those behind its hull of competing phases."]}}